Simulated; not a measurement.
{"formula": "Ge5Te4Se", "space_group": "I4/mmm", "property": "infrared spectrum", "method": {"name": "r²SCAN+rVV10, from the harmonic vibrations at Γ and the Born charges, with the response to a field in r²SCAN", "program": "dft", "known_error": "In our tests of r²SCAN on 200 measured infrared and Raman lines of 41 crystals, half of the frequencies were within 1.6% and nine in ten within 7%, soft ones worst, but no intensity was compared with a measurement."}, "notes": ["By symmetry, the optical modes are 4A1g + 4Eg, seen in Raman spectra alone; and 5A2u + 5Eu, seen in infrared spectra alone.", "Only a few kinds of bond are examined in naming a mode's motion, so it may also stretch others.", "The lines are at their harmonic, transverse frequencies, and a negative one is imaginary. Stability away from Γ wasn't calculated. Intensities are areas, averaged over directions and for a mole of the formula as it's written. A relative one has the largest as 100, and is null where symmetry forbids the line. Brackets give the direction of the field that is absorbed. Only the main shares of the kinetic energy are given."], "caution": "Some of these results are doubtful; see the notes after them.", "structure": {"cell": {"a": 4.158, "c": 29.33}, "sites": [["Ge", "2a", 0, 0, 0], ["Ge", "4e", 0, 0, 0.2013], ["Ge", "4e", 0, 0, 0.4046], ["Te", "4e", 0, 0, 0.0994], ["Te", "4e", 0, 0, 0.3012], ["Se", "2b", 0, 0, 0.5]], "relaxed_in": "r²SCAN+rVV10", "starting_structure": "a calculated one from the Materials Project"}, "values": {"infrared_active_lines": 10, "strongest_line_cm-1": null}, "ground_state": {"method": "r²SCAN+rVV10", "program": "dft", "energy_above_hull_meV_per_atom": 70, "magnetic_order": "none"}, "notes_on_the_results": {"notes": ["In r²SCAN+rVV10 the gap is only 0.08 eV, under our limit of 0.1 eV, below which the response to a field may not be converged. So the spectrum's numbers are only as calculated, and the instability is unsure too. None but the number of lines counts as a value.", "The mode at 119i cm⁻¹ would give the strongest line if its frequency were real.", "The Born charges, as means over directions and each element's atoms, are 10.11 for Ge, −10.39 for Te and −8.97 for Se. A line's dipole needn't follow from the mean Born charges, since their principal values run from 7.35 to 11.08 for Ge.", "An imaginary frequency means that in r²SCAN+rVV10 the crystal would distort along that vibration. Moving the atoms along the vibration at 119i cm⁻¹ would lower the space group to Imm2 or Fmm2, or further, depending on how its components are combined.", "Spin–orbit coupling closes the gap in r²SCAN+rVV10, so these values, which leave it out, may be far off.", "The remaining notes are on the crystal's structure and ground state.", "In r²SCAN+rVV10, a gap as narrow as this crystal's is often half the real one, or less."]}, "run_times": {"this_property": ["r²SCAN+rVV10 finite-difference Γ-point phonons with their ground state (10 atoms, 243 k-points): 1.9 min on 16 vCPUs (AMD EPYC).", "r²SCAN DFPT permittivity and Born charges with their ground state (10 atoms, 243 k-points, 3,087-point k-mesh for the density and further k-points of its own for the field's response): 6.1 min on 16 vCPUs (AMD EPYC).", "Together these used 2.1 vCPU-hours."]}}